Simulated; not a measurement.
{"formula": "Pt3Al", "space_group": "Pm-3m", "property": "phonon-limited electrical resistivity", "method": {"name": "An attempt at harmonic phonons and their coupling to the electrons by linear response in PBEsol, with spin–orbit coupling, and then at the Boltzmann equation, whose result our own script scales to the converged plasma energy", "program": "dft"}, "notes": ["The second relaxation has no spin–orbit coupling.", "It's in PBEsol since we don't run r²SCAN's linear response with spin–orbit coupling.", "The remaining notes are on the crystal's structure and ground state.", "A real form can lie above another if it is made at high pressure or temperature. DFT can also misrank two forms, as r²SCAN puts rutile above anatase, and hcp Co above bcc."], "caution": "Some of these results are doubtful; see the notes after them.", "values": {"resistivity_300K_microohm_cm": null}, "structure": {"cell": {"a": 3.889}, "sites": [["Pt", "3c", 0, 0.5, 0.5], ["Al", "1a", 0, 0, 0]], "relaxed_in": "r²SCAN", "starting_structure": "a calculated one from the Materials Project"}, "ground_state": {"method": "r²SCAN", "program": "dft", "energy_above_hull_meV_per_atom": 17, "magnetic_order": "none"}, "notes_on_the_results": {"notes": ["No value is given. In PBEsol it has an imaginary harmonic phonon, of 0.5i meV at q = (0.5, 0.5, 0.5) in the reciprocal axes of the cell that is given, which is small enough to be an error of the meshes or the functional. Over the three modes of that frequency, Pt has 100% of the atoms' mean square displacement. Of the mean square motion between Pt and its nearest neighbours (Pt and Al), 10% is along the bonds and the rest across them. There were 3 runs, in which the phonons' mesh, the k-points and the Fermi surface's mesh stood for supercells of the following widths. At 12, 35 and 101 Å, some phonons came out imaginary between the calculated wavevectors, and λ was 0.60. At 13, 40 and 121 Å, a calculated phonon was imaginary, at 0.7i meV. At 13, 54 and 121 Å, a calculated phonon was imaginary, at 0.5i meV. The last run that gave numbers is the one at 12, 35 and 101 Å.", "The run's numbers follow all the same. They may be far off.", "The DFT code relaxed the crystal again in PBEsol, where its volume is 1.2% smaller. Linear response gave its harmonic phonons and their coupling to the electrons, with spin–orbit coupling, on a mesh that stands for a supercell 12 Å wide. The electrons' smearing of 0.4 eV, with which the phonons were calculated, can hide a weak charge-density wave. For the sums over the Fermi surface, the phonons and their coupling were interpolated onto a much denser mesh.", "By the Boltzmann equation, phonons give a perfect crystal 40.9 μΩ cm at 300 K.", "Carriers, in PBEsol: a plasma energy of 4.01 eV, 0.72 states per eV per atom at the Fermi level, and a root mean square speed of 0.35 × 10⁶ m/s.", "Scattering: λ = 0.60, and λ_tr = 0.59 with each collision counted by how much it turns the current. Half of λ_tr comes from phonons under 10.7 meV. The lifetime, by Drude's formula, is 7.44 fs.", "In μΩ cm, the resistivity is 1207 λ_tr over the square of the plasma energy in eV, times 0.98 for how fully 300 K excites the phonons, and times 0.94 for the rest: the current favours the states that scatter least, and the bands change within kT of the Fermi level. With only the temperature and the phonons' excitation changed, as in Ziman's formula, it rises by 0.347% per K at 300 K, and falls to 8.18 μΩ cm at 77 K, where that formula errs high. Half of the resistivity at 77 K comes from phonons under 9.5 meV.", "The mean free path, weighted by the current, is 3.30 nm. A square wire 8 nm wide along an edge of the cubic cell would have 54.7 μΩ cm, if its walls scatter every electron diffusely. Wires in other directions may differ: in our two tests on cubic metals, they gave up to 7% more in NiAl, and about twice as much in ReO₃.", "By Drude's formula, the resistivity is scaled from the plasma energy on the Fermi surface's mesh to the converged one. The mean free path isn't scaled, and its change with the mesh isn't given. With an eighth of the points on the mesh for the Fermi surface, the resistivity comes out 1% lower, and the wire's differs by 1%. The full mesh's density of states is within 3% of the converged one. These numbers are from the run at 12, 35 and 101 Å. The usual correction of the interpolated phonons, from a finer mesh of k-points, couldn't be had, so they are interpolated plainly, which can put λ a fifth or more off.", "The remaining notes are on the crystal's structure and ground state.", "The crystal lies 17 meV per atom above another structure of this formula, one from the Materials Project in space group P4/mbm."], "on_the_method": {"known_error": "In our tests on 16 heavy metals it gave 0.6 to 1.3 times the measured resistivities, and typically 0.85 times. Those runs had passed the checks that this one failed."}}, "run_times": {"this_property": ["PBEsol single point (4 atoms, 256 k-points): 6 s on 4 vCPUs (Intel Xeon).", "PBEsol relaxation, 2 runs (4 atoms): 9 s (686 k-points, 5 steps) and 12 s (3,456 k-points, 2 steps) on 4 vCPUs (Intel Xeon).", "PBEsol+SOC DFPT electron–phonon coupling with its ground state, Boltzmann resistivity and Eliashberg equations (4 atoms, 9×9×9 k-mesh, 3×3×3 q-mesh, 26×26×26 fine k- and q-mesh): 16 min on 60 vCPUs (Intel Xeon).", "PBEsol+SOC DFPT electron–phonon coupling with its ground state, Boltzmann resistivity and Eliashberg equations, completed despite an imaginary phonon, 2 runs (4 atoms, 32-point q-mesh, 23,328-point fine k- and q-mesh): 16 min (864 k-points) and 17 min (2,048 k-points) on 60 vCPUs (Intel Xeon).", "Together these used 48 vCPU-hours."]}}